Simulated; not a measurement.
{"formula": "La6IrPt5", "space_group": "C2/m", "property": "relaxed structure and formation energy", "method": {"name": "r²SCAN", "program": "our DFT code", "known_error": "On alloys and other crystals with few anions or none in our tests, it missed measured formation enthalpies by 0.05 eV per atom and volumes by 1.5% on average. Its competing phases and elements may have used any of our builds. Put on one zero, their energies agreed within 0.13 meV per atom in nine of ten, but about one magnetic run in fifty ended in another state."}, "notes": ["A learned potential took the relaxation's first steps, and DFT finished it. No distortion of lower symmetry was looked for, except any that an order of spins or orbitals brings, so the crystal may be unstable against one.", "The values with spin–orbit coupling rest on a further run, with no atom moved. All the others leave it out. In our tests on six compounds, our DFT code and VASP differed by 0.01 eV per atom on average in the coupling's effect on the formation energy.", "The hull is built from a list of measured and predicted phases of these elements, in the same method. Most of those were relaxed by a learned potential and then loosely by DFT, which in a few left the potential's cell as it was.", "In our tests the cohesive energies of 22 transition metals missed by 0.4 eV per atom on average, and a compound carries its elements' errors in proportion.", "The states at the Fermi level are averaged over about 0.1 eV.", "A label such as La1 counts that element's sites, in the structure's order.", "The formation energy is relative to double hcp La, fcc Ir and fcc Pt.", "Our list of phases has no other structure of this formula, so none was compared."], "structure": {"cell": {"a": 7.337, "b": 12.681, "c": 7.331, "beta": 109.49}, "sites": [["La", "4i", 0.2425, 0, 0.7526], ["La", "8j", 0.2438, 0.1625, 0.2445], ["Ir", "2a", 0, 0, 0], ["Pt", "2d", 0, 0.5, 0.5], ["Pt", "4g", 0, 0.3339, 0], ["Pt", "4h", 0, 0.1702, 0.5]], "relaxed_in": "r²SCAN", "before_relaxation": {"source": "a calculated one from the Alexandria database", "space_group": "C2/m", "cell": {"a": 7.336, "b": 12.709, "c": 7.362, "beta": 109.37}, "sites": [["La", "4i", 0.2427, 0, 0.7521], ["La", "8j", 0.244, 0.1627, 0.2444], ["Ir", "2a", 0, 0, 0], ["Pt", "2d", 0, 0.5, 0.5], ["Pt", "4g", 0, 0.334, 0], ["Pt", "4h", 0, 0.1701, 0.5]]}}, "values": {"formation_energy_eV_per_atom": -1.159, "energy_above_hull_meV_per_atom": 38, "cohesive_energy_eV_per_atom": 6.08, "band_gap_eV": 0.0, "states_at_fermi_level_per_eV_per_atom": 0.47, "unenhanced_sommerfeld_coefficient_mJ_per_K2_per_mol_of_atoms": 1.12, "density_g_per_cm3": 10.34, "volume_Å3_per_atom": 26.79, "magnetic_order": "none", "formation_energy_with_spin_orbit_eV_per_atom": -1.094, "band_gap_with_spin_orbit_eV": 0.0, "states_at_fermi_level_with_spin_orbit_per_eV_per_atom": 0.49, "dimensions_of_bonding": 3, "is_polar": false, "nearest_neighbours_Å": {"La–Ir": 2.92, "La–Pt": 2.99}, "neighbours": {"La1": "1 Ir at 2.93 Å and 5 Pt (2 at 3.00, 2 at 3.01 and 1 at 3.05 Å)", "La2": "1 Ir at 2.92 Å and 5 Pt (2 at 2.99, 2 at 3.00 and 1 at 3.03 Å)", "Ir": "6 La (4 at 2.92 and 2 at 2.93 Å) [octahedron]", "Pt1": "6 La (4 at 2.99 and 2 at 3.05 Å) [octahedron]", "Pt2": "6 La at 3.00 Å [octahedron]", "Pt3": "6 La (2 at 2.99, 2 at 3.01 and 2 at 3.03 Å) [octahedron]"}, "lowest_mixture_of_other_formulas": [{"formula": "LaPt", "space_group": "Cmcm", "share_of_atoms": 0.667, "formation_energy_eV_per_atom": -1.273, "structure_is_from": "the Materials Project"}, {"formula": "La2IrPt", "space_group": "P-3m1", "share_of_atoms": 0.333, "formation_energy_eV_per_atom": -1.045, "structure_is_by_analogy": true}], "energy_above_that_mixture_meV_per_atom": 38}, "notes_on_the_results": {"notes": ["No lower state came from starting with parallel spins."]}, "run_times": {"relaxation_and_ground_state": ["The learned potential PET-MAD, first guess at the structure, which DFT may not use (12 atoms): 11 s on 4 vCPUs (AMD EPYC).", "Our DFT code, r²SCAN single point, 2 runs (12 atoms): 11 s (3×3×3 k-mesh, spin-polarised) and 23 s (96 k-points, light settings) on 4 vCPUs.", "Our DFT code, r²SCAN single point, 3 runs (12 atoms): from 9 s (96 k-points, spin-polarised, light settings) to 25 s (288 k-points) on 16 vCPUs, summing to 49 s.", "Our DFT code, r²SCAN relaxation, 2 runs (12 atoms): 23 s (5×5×5 k-mesh, 5 steps) and 36 s (288 k-points, 4 steps) on 16 vCPUs (Intel Xeon).", "Our DFT code, r²SCAN single point with band energies (12 atoms, 135 k-points, bands at 241 k-points): 38 s on 16 vCPUs (Intel Xeon).", "Our DFT code, r²SCAN single point with density of states (12 atoms, 63 k-points, 504-point k-mesh for the density of states): 25 s on 16 vCPUs (Intel Xeon).", "Our DFT code, r²SCAN+SOC single point with density of states (12 atoms, 63 k-points, 504-point k-mesh for the density of states): 2.1 min on 16 vCPUs (Intel Xeon).", "Together these used 82 vCPU-minutes."]}}